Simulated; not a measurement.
{"formula": "Ti5NbFe6", "space_group": "Immm", "property": "electric field gradients and quadrupole couplings", "method": {"name": "r²SCAN", "program": "dft", "known_error": "In our tests on 74 crystals, none a known magnet or with a U, 83 quadrupole couplings lay typically 10% from the measured ones, but small ones can be far off, and in four salts with nearly degenerate d orbitals Fe's Mössbauer splittings were mostly 1.6 to 3 times too large."}, "notes": ["The gradients are those of the magnetic state, whose order, uneven filling of the orbitals or slight distortion can give a site a gradient or an asymmetry that the structure's symmetry forbids.", "The remaining notes are on the crystal's structure and ground state.", "r²SCAN puts the magnetic metals Cr, Fe and Co too low in energy beside many of their compounds, so one that has been made can seem unstable, most of all where that element is among its competing phases.", "r²SCAN can give a metal moments that are too large, or that the real one lacks, and can choose the wrong order."], "caution": "Some of these results are doubtful; see the notes after them.", "structure": {"cell": {"a": 4.268, "b": 6.025, "c": 12.807}, "sites": [["Ti", "2a", 0, 0, 0], ["Ti", "4i", 0, 0, 0.3313], ["Ti", "4j", 0.5, 0, 0.1665], ["Nb", "2d", 0.5, 0, 0.5], ["Fe", "4h", 0, 0.2501, 0.5], ["Fe", "8l", 0, 0.25, 0.1667]], "relaxed_in": "r²SCAN", "starting_structure": "a calculated one from the Alexandria database"}, "values": {"sites": null}, "ground_state": {"method": "r²SCAN", "program": "dft", "energy_above_hull_meV_per_atom": 39, "magnetic_order": "ferrimagnetic"}, "notes_on_the_results": {"notes": ["The gradients are for atoms at rest. Vzz is the tensor's principal value of largest size, in 10²¹ V/m², and η its asymmetry. C_Q is the size of eQVzz/h, for ⁹³Nb, which has spin 9/2 and Q = −320 mb (Stone, IAEA, INDC(NDS)-0833, 2021). A site's number counts its element's sites in the structure's order. None is given as a value, since a gradient at Nb didn't settle.", "The gradient at Nb didn't settle, since its Vzz of about −0.12 changes by 0.20 on a coarser mesh of k-points.", "Vzz at other sites: Ti1 −0.23, Ti2 +0.18, Ti3 +0.03, Fe1 −0.02 (with η = 0.80, so of unsure sign), Fe2 +0.04. Vzz at Ti1 and Fe1 is unsure, since it changes much with the k-points.", "At another element's site that isn't called unsure, a coarser mesh of k-points may change the gradient by up to a quarter, or by 0.04 × 10²¹ V/m² where it is small."]}, "run_times": {"this_property": ["r²SCAN single point with electric field gradients, 2 runs (12 atoms, spin-polarised): 59 s (540 k-points) and 87 s (1,125 k-points) on 16 vCPUs (AMD EPYC)."]}}